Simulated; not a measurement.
{"formula": "BiTa7O19", "space_group": "P-6c2", "property": "point defect", "of": {"defect": "interstitial H"}, "method": {"name": "DD-RSH-CAM supercell at one k-point, with the atoms held where r²SCAN left them after a search in PBEsol, and corrected for its size", "program": "VASP 6.6.1, with our DFT code for the band gap and the permittivities, and pydefect 0.10.1 for the correction", "known_error": "Hydrogen's levels were 0.13 eV from measured ones on average in eight semiconductors, though in wide gaps it came out deep where a shallow state is also seen."}, "notes": ["Charges from +1 to −1 were calculated, in a supercell of 162 atoms whose images lie 10.8 Å apart. There, at one mean-value k-point, away from Γ, VASP relaxed eleven defect structures with PBEsol, and then, with r²SCAN, the best at each charge that the defect held. A relaxation stops, often at its first step in the second functional, once it is predicted to gain under 4 meV more in the first or 8 meV in the second, and that gain is counted. One that runs out of steps may have up to 50 meV left. The size correction (after Kumagai and Oba) uses a static permittivity of 40 to 75 by axis.", "Only its likeliest places were calculated, so a lower one may have been missed. Only the nearest neighbours are listed, so longer bonds may be left out.", "The remaining notes are on the crystal's structure and ground state.", "With spin–orbit coupling a gap in r²SCAN is usually too narrow, so it needn't be nearer the real one than the gap without."], "caution": "The crystal's structure or ground state is in some doubt; see the notes after the results.", "values": {"host_band_gap_eV": 5.24, "stable_charges": [1, -1], "transition_levels": [{"charges": "+1/-1", "above_valence_band_eV": 4.32, "below_conduction_band_eV": 0.92}]}, "structure": {"cell": {"a": 6.226, "c": 20.055}, "sites": [["Bi", "2a", 0, 0, 0], ["Ta", "2c", "1/3", "2/3", 0], ["Ta", "12l", 0.0266, 0.3341, 0.1564], ["O", "4g", 0, 0, 0.134], ["O", "4h", "1/3", "2/3", 0.1669], ["O", "6k", 0.0437, 0.2922, 0.25], ["O", "12l", 0.0991, 0.3832, 0.0571], ["O", "12l", 0.4209, 0.0875, 0.6537]], "relaxed_in": "r²SCAN", "starting_structure": "a measured one from the Crystallography Open Database"}, "ground_state": {"method": "r²SCAN", "program": "our DFT code", "energy_above_hull_meV_per_atom": 0, "magnetic_order": "none"}, "notes_on_the_results": {"notes": ["VASP then ran DD-RSH-CAM on four of the defect's structures and on the perfect cell, with the atoms held. Those are the states that were stable in r²SCAN or might become so, and the hybrid hasn't tested any other charge. The valence-band top is the perfect cell's highest level, moved by r²SCAN's step from its k-point to the true top, and the gap of 5.2 eV is DD-RSH-CAM's by our DFT code. These values leave out spin–orbit coupling, which narrows the ground state's gap by 0.31 eV. DD-RSH-CAM's share of exact exchange falls from 100% at short range to 18% at long range, which is the inverse of the crystal's electronic permittivity, and is half way between at 0.4 Å. Where a band edge is made of d levels whose shell isn't full, DD-RSH-CAM's gap can be far too wide: by 1 to 3 eV in the monoxides from MnO to NiO (Liu et al., 2020, J. Phys.: Condens. Matter 32, 015502). In our tests it is 0.7 eV too wide in TiO₂, whose shell is empty, and in LiCoO₂, whose cobalt has no moment, it is 6.5 eV where HSE06 gives 4.2.", "As the Fermi level rises through the gap, the defect's charge goes from +1 to −1. (+1/−1) lies 4.32 eV above the valence-band top and 0.92 eV below the conduction-band bottom. It takes more than one electron at once (negative U), and there the charge 0 lies 0.49 eV higher.", "Counting from the valence-band top, the study from r²SCAN's energies, in HSE06's gap of 4.4 eV, has (+1/−1) at 3.64 eV. That puts (+1/−1) 0.78 eV below HSE06's conduction-band bottom.", "At a charge of +1, it has 1 O at 0.97 Å. At a charge of −1, it has 1 Bi at 1.80 Å.", "The remaining notes are on the crystal's structure and ground state.", "The ground state's band edges weren't searched for again with spin–orbit coupling, so its gap with that may be too wide.", "Without spin–orbit coupling, a wide gap in r²SCAN of an oxide of Bi is typically within about 10% of the measured edge of absorption."]}, "run_times": {"this_property": ["Our DFT code, r²SCAN DFPT permittivity and Born charges with their ground state (54 atoms, 32 k-points, further k-points of its own for the field's response): 81 s on 16 vCPUs (AMD EPYC).", "Our DFT code, RPA@r²SCAN dielectric matrix at one q-point with its ground state (54 atoms, 4 k-points, 2,809 empty bands, 100 eV screening cutoff): 5.5 min on 16 vCPUs (AMD EPYC).", "Our DFT code, DD-RSH-CAM single point (54 atoms, 9 k-points): 3.9 min on 16 vCPUs (AMD EPYC).", "Our DFT code, DD-RSH-CAM's screened stand-in single point with band energies (54 atoms, 9 k-points, bands at 1 k-point): 4.1 min on 16 vCPUs (AMD EPYC).", "Our DFT code, r²SCAN single point (54 atoms, 32 k-points): 49 s on 4 vCPUs (AMD EPYC).", "Our DFT code, HSE06 single point with band energies (54 atoms, 9 k-points, bands at 1 k-point): 3.2 min on 16 vCPUs (AMD EPYC).", "Our DFT code, r²SCAN single point with band energies (54 atoms, 50 k-points, bands at 4 k-points): 45 s on 4 vCPUs (Intel Xeon 6975P-C).", "Our DFT code, r²SCAN DFPT Γ-point phonons, permittivity and Born charges with their ground state (54 atoms, 32 k-points, further k-points of its own for the field's response): 8.1 min on 16 vCPUs (AMD EPYC).", "pydefect, finite-size charge corrections, 20 runs: 2 to 7 s each on 4 vCPUs, summing to 79 s.", "Its runs, timed or not, include those on the perfect crystal, and the semilocal search for the defect's structures."]}}